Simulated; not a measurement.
{"series": "A free film of a compound in the phase polar orthorhombic (Pca2₁) with (001) faces, 4 layers of cations thick, at its crystal's own lattice, bare", "what_changes": "the compound", "about": "These values are gathered from the members' own records, and the series may have further members that aren't given here. A pair of members is compared in the methods that have both. The methods disagree on it if two put it in opposite orders, each by more than any stated margin, and it's otherwise too close to tell if one is within that margin. Signs are counted likewise. A percentage is null where the mean size is within the margin. Agreement between methods doesn't show that they're right.", "quantities": [{"quantity": "the film's energy over the compound's usual crystal, in meV per cation", "methods_and_checks": ["Single points, in VASP unless another code is named, on r²SCAN+rVV10 structures that the learned potential PET-MAD searched, at 0 K with static nuclei. One-shot HSE06 is HSE06's energy and levels on r²SCAN+rVV10's orbitals, without self-consistency. r²SCAN+rVV10's bare surface energies, as means over Wulff shapes, against 17 measured on oxides, nearly all by calorimetry on powders: 28% off on average (our mark is 25%), and 7 are too large in size; the changes between them are 79% off (mark 50%), and 37 of 49 go the right way. This missed our marks. The measurements disagree too: monoclinic ZrO2 has 3.45 J/m² by its heat of solution (Radha et al., 2009), and 1.93 by that of adsorbing water (Drazin and Castro, 2015). r²SCAN+rVV10's shifts of the outer atoms, against 18 from diffraction on TiO2, Al2O3, MgO and ZnO: 64% off on average (our mark is 40%), and 12 are too large in size; 16 of 18 have the right sign. This missed our marks. A search with twice the effort, from another seed, found a lower form, by over 0.02 J/m², in 0 of 40 bare films that keep their phase. The largest gain was 0.00 J/m², or 0% of their mean surface energy. The records give the forms so found, but a film with no such start may have missed as much."], "members": [{"member": "HfO2", "note": "It has left its phase, as it was cut, and its middle fits the non-polar orthorhombic (Pbcn) crystal.", "r²SCAN+rVV10": 844.3, "r²SCAN": 729.2, "PBEsol": 726.2, "LDA": 872.5, "one-shot HSE06": 659.3, "HSE06": 658.4}, {"member": "ZrO2", "note": "It has left its phase, as it was cut.", "r²SCAN+rVV10": 752.6, "r²SCAN": 653.7, "PBEsol": 637.6, "LDA": 756.0, "one-shot HSE06": 609.6, "HSE06": 609.9}, {"member": "Hf0.5Zr0.5O2", "note": "It has left its phase, as it was cut.", "r²SCAN+rVV10": 779.0, "r²SCAN": 677.7, "PBEsol": 656.5, "LDA": 771.5, "one-shot HSE06": 627.5, "HSE06": 627.0}], "agreement": {"margin": 3.0, "all methods": {"on_each_member's_sign": {"agree": 3, "disagree": 0}, "on_each_pair's_order": {"agree": 3, "disagree": 0}}, "r²SCAN against r²SCAN+rVV10": {"on_each_member's_sign": {"agree": 3, "disagree": 0}, "on_each_pair's_order": {"agree": 3, "disagree": 0}, "mean_difference": -105.0, "mean_absolute_difference_as_percent_of_the_mean_size": 13.3, "mean_absolute_difference_in_changes_between_members_as_percent_of_their_mean_size": 17.7}, "PBEsol against r²SCAN+rVV10": {"on_each_member's_sign": {"agree": 3, "disagree": 0}, "on_each_pair's_order": {"agree": 3, "disagree": 0}, "mean_difference": -119.0, "mean_absolute_difference_as_percent_of_the_mean_size": 15.0, "mean_absolute_difference_in_changes_between_members_as_percent_of_their_mean_size": 8.2}, "LDA against r²SCAN+rVV10": {"on_each_member's_sign": {"agree": 3, "disagree": 0}, "on_each_pair's_order": {"agree": 3, "disagree": 0}, "mean_difference": 8.03, "mean_absolute_difference_as_percent_of_the_mean_size": 1.6, "mean_absolute_difference_in_changes_between_members_as_percent_of_their_mean_size": 38.9}, "one-shot HSE06 against r²SCAN+rVV10": {"on_each_member's_sign": {"agree": 3, "disagree": 0}, "on_each_pair's_order": {"agree": 3, "disagree": 0}, "mean_difference": -160.0, "mean_absolute_difference_as_percent_of_the_mean_size": 20.2, "mean_absolute_difference_in_changes_between_members_as_percent_of_their_mean_size": 45.8}, "HSE06 against r²SCAN+rVV10": {"on_each_member's_sign": {"agree": 3, "disagree": 0}, "on_each_pair's_order": {"agree": 3, "disagree": 0}, "mean_difference": -160.0, "mean_absolute_difference_as_percent_of_the_mean_size": 20.2, "mean_absolute_difference_in_changes_between_members_as_percent_of_their_mean_size": 47.1}}}, {"quantity": "the film's gap, in eV", "methods_and_checks": ["Single points, in VASP unless another code is named, on r²SCAN+rVV10 structures that the learned potential PET-MAD searched, at 0 K with static nuclei. One-shot HSE06 is HSE06's energy and levels on r²SCAN+rVV10's orbitals, without self-consistency. The crystals' ionisation energies in HSE06, one-shot or self-consistent, against 9 from photoemission on oxides and GaN: 7% off on average (our mark is 10%), and 3 are too large in size; the changes between them are 71% off (mark 50%), and 24 of 27 go the right way. This missed our marks. A search with twice the effort, from another seed, found a lower form, by over 0.02 J/m², in 0 of 40 bare films that keep their phase. The largest gain was 0.00 J/m², or 0% of their mean surface energy. The records give the forms so found, but a film with no such start may have missed as much. One-shot gaps are wider than self-consistent ones by 10% in TiO2, 32% in CeO2, and within 5% of them in our other compounds that had both."], "members": [{"member": "HfO2", "note": "It has left its phase, as it was cut, and its middle fits the non-polar orthorhombic (Pbcn) crystal.", "r²SCAN+rVV10": 4.5, "one-shot HSE06": 5.76, "HSE06": 5.63}, {"member": "ZrO2", "note": "It has left its phase, as it was cut.", "r²SCAN+rVV10": 3.99, "one-shot HSE06": 5.19, "HSE06": 5.06}, {"member": "Hf0.5Zr0.5O2", "note": "It has left its phase, as it was cut.", "r²SCAN+rVV10": 4.13, "one-shot HSE06": 5.34, "HSE06": 5.22}], "agreement": {"margin": 0.05, "all methods": {"on_each_member's_sign": {"agree": 3, "disagree": 0}, "on_each_pair's_order": {"agree": 3, "disagree": 0}}, "one-shot HSE06 against r²SCAN+rVV10": {"on_each_member's_sign": {"agree": 3, "disagree": 0}, "on_each_pair's_order": {"agree": 3, "disagree": 0}, "mean_difference": 1.22, "mean_absolute_difference_as_percent_of_the_mean_size": 29.1, "mean_absolute_difference_in_changes_between_members_as_percent_of_their_mean_size": 11.8}, "HSE06 against r²SCAN+rVV10": {"on_each_member's_sign": {"agree": 3, "disagree": 0}, "on_each_pair's_order": {"agree": 3, "disagree": 0}, "mean_difference": 1.1, "mean_absolute_difference_as_percent_of_the_mean_size": 26.1, "mean_absolute_difference_in_changes_between_members_as_percent_of_their_mean_size": 11.8}}}, {"quantity": "the vacuum's level beside the polarisation's negative face, over that beside its positive one, in eV", "methods_and_checks": ["Single points, in VASP unless another code is named, on r²SCAN+rVV10 structures that the learned potential PET-MAD searched, at 0 K with static nuclei. One-shot HSE06 is HSE06's energy and levels on r²SCAN+rVV10's orbitals, without self-consistency. It hasn't been checked against measurements. A search with twice the effort, from another seed, found a lower form, by over 0.02 J/m², in 0 of 40 bare films that keep their phase. The largest gain was 0.00 J/m², or 0% of their mean surface energy. The records give the forms so found, but a film with no such start may have missed as much."], "members": [{"member": "HfO2", "note": "It has left its phase, as it was cut, and its middle fits the non-polar orthorhombic (Pbcn) crystal.", "r²SCAN+rVV10": 0.0, "r²SCAN": 0.0, "PBEsol": 0.0, "LDA": 0.0}, {"member": "ZrO2", "note": "It has left its phase, as it was cut.", "r²SCAN+rVV10": 0.0, "r²SCAN": 0.0, "PBEsol": 0.0, "LDA": 0.0}, {"member": "Hf0.5Zr0.5O2", "note": "It has left its phase, as it was cut.", "r²SCAN+rVV10": 0.0, "r²SCAN": 0.0, "PBEsol": 0.0, "LDA": 0.0}], "agreement": {"margin": 0.05, "all methods": {"on_each_member's_sign": {"agree": 0, "disagree": 0, "too_close_to_tell": 3}, "on_each_pair's_order": {"agree": 0, "disagree": 0, "too_close_to_tell": 3}}, "r²SCAN against r²SCAN+rVV10": {"on_each_member's_sign": {"agree": 0, "disagree": 0, "too_close_to_tell": 3}, "on_each_pair's_order": {"agree": 0, "disagree": 0, "too_close_to_tell": 3}, "mean_difference": 0.0, "mean_absolute_difference_as_percent_of_the_mean_size": null, "mean_absolute_difference_in_changes_between_members_as_percent_of_their_mean_size": null}, "PBEsol against r²SCAN+rVV10": {"on_each_member's_sign": {"agree": 0, "disagree": 0, "too_close_to_tell": 3}, "on_each_pair's_order": {"agree": 0, "disagree": 0, "too_close_to_tell": 3}, "mean_difference": 0.0, "mean_absolute_difference_as_percent_of_the_mean_size": null, "mean_absolute_difference_in_changes_between_members_as_percent_of_their_mean_size": null}, "LDA against r²SCAN+rVV10": {"on_each_member's_sign": {"agree": 0, "disagree": 0, "too_close_to_tell": 3}, "on_each_pair's_order": {"agree": 0, "disagree": 0, "too_close_to_tell": 3}, "mean_difference": 0.0, "mean_absolute_difference_as_percent_of_the_mean_size": null, "mean_absolute_difference_in_changes_between_members_as_percent_of_their_mean_size": null}}}]}